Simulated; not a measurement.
{"formula": "Mg3Pd3Ga", "space_group": "R-3m", "property": "relaxed structure and formation energy", "method": {"name": "r²SCAN", "program": "dft", "known_error": "On alloys and other crystals with few anions or none in our tests, it missed measured formation enthalpies by 0.05 eV per atom and volumes by 1.5% on average. Its competing phases and elements may have used any of our builds. Put on one zero, their energies agreed within 0.13 meV per atom in nine of ten, but about one magnetic run in fifty ended in another state."}, "notes": ["A learned potential took the relaxation's first steps, and DFT finished it. No distortion of lower symmetry was looked for, except any that an order of spins or orbitals brings, so the crystal may be unstable against one.", "The hull is built from a list of measured and predicted phases of these elements, in the same method. Most of those were relaxed by a learned potential and then loosely by DFT, which in a few left the potential's cell as it was.", "In our tests the cohesive energies of 22 transition metals missed by 0.4 eV per atom on average, and a compound carries its elements' errors in proportion.", "The states at the Fermi level are averaged over about 0.1 eV.", "The formation energy is relative to hcp Mg, fcc Pd (ferromagnetic in r²SCAN, unlike the real metal; the moments lower that metal by about 10 meV per Pd atom) and α-Ga.", "Our list of phases has no other structure of this formula, so none was compared."], "values": {"formation_energy_eV_per_atom": -0.61, "energy_above_hull_meV_per_atom": 59, "cohesive_energy_eV_per_atom": 3.51, "band_gap_eV": 0.0, "states_at_fermi_level_per_eV_per_atom": 0.44, "unenhanced_sommerfeld_coefficient_mJ_per_K2_per_mol_of_atoms": 1.03, "density_g_per_cm3": 6.41, "volume_Å3_per_atom": 17.09, "magnetic_order": "none", "dimensions_of_bonding": 3, "is_polar": false, "nearest_neighbours_Å": {"Mg–Pd": 2.67, "Pd–Ga": 2.67}, "neighbours": {"Mg": "6 Pd (4 at 2.67 and 2 at 2.76 Å), 4 Mg at 3.10 Å and 2 Ga at 3.10 Å", "Pd": "6 Mg (4 at 2.67 and 2 at 2.76 Å), 2 Ga at 2.67 Å and 4 Pd at 3.10 Å [distorted cuboctahedron]", "Ga": "6 Pd at 2.67 Å and 6 Mg at 3.10 Å"}, "lowest_mixture_of_other_formulas": [{"formula": "Mg5Pd6Ga", "space_group": "Immm", "share_of_atoms": 0.571, "formation_energy_eV_per_atom": -0.721, "structure_is_from": "Alexandria"}, {"formula": "Mg3Pd2Ga", "space_group": "Fd-3m", "share_of_atoms": 0.286, "formation_energy_eV_per_atom": -0.602, "structure_is_by_analogy": true}, {"formula": "MgPdGa", "space_group": "Pnma", "share_of_atoms": 0.143, "formation_energy_eV_per_atom": -0.594, "structure_is_by_analogy": true}], "energy_above_that_mixture_meV_per_atom": 59}, "structure": {"cell": {"a": 8.671, "c": 5.511}, "sites": [["Mg", "9d", 0.5, 0, 0.5], ["Pd", "9e", 0.5, 0, 0], ["Ga", "3b", 0, 0, 0.5]], "relaxed_in": "r²SCAN", "before_relaxation": {"source": "a calculated one from the Alexandria database", "space_group": "R-3m", "cell": {"a": 8.762, "c": 5.537}, "sites": [["Mg", "9d", 0.5, 0, 0.5], ["Pd", "9e", 0.5, 0, 0], ["Ga", "3b", 0, 0, 0.5]]}}, "notes_on_the_results": {"notes": ["No lower state came from starting with parallel spins."]}, "run_times": {"relaxation_and_ground_state": ["The learned potential PET-MAD, first guess at the structure, which DFT may not use (7 atoms): 9 s on 4 vCPUs (Intel Xeon).", "r²SCAN single point, 5 runs (7 atoms): from 7 s (80 k-points, spin-polarised) to 13 s (9×9×9 k-mesh) on 4 vCPUs (AMD EPYC), summing to 46 s.", "r²SCAN relaxation (7 atoms, 7×7×7 k-mesh, 5 steps): 14 s on 4 vCPUs (AMD EPYC).", "r²SCAN relaxation (7 atoms, 9×9×9 k-mesh, 6 steps): 15 s on 16 vCPUs (AMD EPYC).", "r²SCAN single point with band energies (7 atoms, 448 k-points, bands at 215 k-points): 21 s on 4 vCPUs (AMD EPYC).", "Together these used 10 vCPU-minutes."]}}